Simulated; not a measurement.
{"step": "CH3C* → CH3* + C*", "face": "Ti₅Si₃(0001)", "about": "Part of a network of reactions for the thermal atomic layer deposition of Ti5Si3 on itself. The slab was cut from the crystal at rev-vdW-DF2's lattice (a = 7.444, c = 5.105 Å), and is 7.7 Å thick, with its lowest 53% of atoms held and Si and Ti outermost. In rev-vdW-DF2 it had the lowest surface energy of 13 endings of 3 low-index faces that aren't polar, each in its smallest cell, at chemical potentials midway between those of the film's equilibria with its two neighbouring solids. It's a magnet in rev-vdW-DF2, with up to 0.3 μB on an atom, and the learned potentials that proposed its structures take no spin. In rev-vdW-DF2's tests of this slab with Cl, CO and an adatom, a finer k-mesh than the energies' moved an energy of adsorption by up to 0.005 eV (0.2%), and more held layers by 0.08 eV (3.8%), where the percentages are of those energies' mean size. The moments lie in the slab's held underside, and the calculated crystal has none. They vary by a few μB a cell with the method and the k-mesh, at little cost in energy. r²SCAN+rVV10 would make the clean slab a stronger magnet, and 10 meV an atom lower than without spin, but that state isn't used.", "method": "Plane-wave PAW DFT in our DFT code. rev-vdW-DF2 made the structures and vibrations, from starts that learned potentials proposed, and r²SCAN+rVV10, optB88-vdW and RPBE are single points on those structures. optB88-vdW is close kin to rev-vdW-DF2, so their agreement shows little, and RPBE has no dispersion, so it binds large fragments too weakly. A star marks what is adsorbed. Each fragment is alone in its cell on a clean face, where a film that grows is crowded and rough. Energies are electronic, with no zero-point energy unless they say so. The slab is Ti54Si36, with its lowest 48 atoms held, in a cell of 1.44 nm² by 25 Å, with a dipole correction. Its k-mesh is 2×2 shifted for structures and 3×3 shifted for energies, which are extrapolated from a Gaussian smearing of 0.2 eV. Each energy had a search for lower electronic states. rev-vdW-DF2's also tested for a magnet, and the other methods have spin only where it found one. Wavenumbers are with the slab held still, so by the reduced mass the stretch of a bond to one of its atoms is too low, by up to about half where that atom is much the lighter. Reactants and products are each at their lowest found, and apart, from runs that aren't among those timed here. Atoms count as bonded within 1.22 times the sum of their covalent radii plus 0.1 Å, and hollows of different stacking aren't told apart.", "search": "The learned potential PET-MAD began 18 scans and 40 guesses with the bonds half made, and refined the lowest, which it also tried at 24 other places. Another learned potential climbed from 32 copies of the lowest tops. A second search began from a low pose of CH3C* that DFT had relaxed. DFT tried 5 of the lowest paths, and a lower one may exist. Moves between sites and conformers are taken to be faster than the step. One calculator jumped between all these structures, which is the likely cause of any warning on its trajectory's energy.", "known_errors": ["Against 15 barriers of small molecules on Ru, Rh, Ir and NiAl, derived from measurements (three are those of functionals that match molecular beams, one of them RPBE), the mean absolute error was 0.41 eV (46% of the mean size) in rev-vdW-DF2, 0.50 (55%) in r²SCAN+rVV10, 0.35 (39%) in optB88-vdW and 0.16 (18%) in RPBE. On average rev-vdW-DF2 put the 7 from the gas 0.56 eV (77%) too low, the 5 splittings on the surface 0.29 eV (31%) too low and the 3 recombinations 0.28 eV (22%) too high. In rev-vdW-DF2, 29 differences between them of over 0.2 eV (0.87 on average) were 58% off, and 86% had the right sign. So rev-vdW-DF2 missed our pass mark (0.2 eV and 25%, with differences under 50% off and 85% right in sign). RPBE met it. Trends between faces are barely tested. No measured case had a halogen, a precursor or a large ligand, or was on Mo or a silicide.", "A random 162 steps were searched again on PET-MAD alone, about three times as hard and from another seed. In rev-vdW-DF2 its top was over 0.1 eV lower (about 14% of a typical barrier) in 24, and that much higher in 11. Only 10 of the lower ones were converged saddles that lead to the products, and those were at most 0.5 eV lower.", "As a test of the program alone, VASP made r²SCAN+rVV10 single points on the same structures for 1099 steps of smaller fragments without spin. Its barriers differed from our DFT code's by a mean 0.004 eV (0.6% of their mean size), and by at most 0.03."], "outcome": "On the lowest proposed path DFT found no saddle, and its start relaxed straight to the products. The top is no stationary point: DFT relaxed it with its reacting coordinates held where PET-MAD's path was highest, and with springs on any other bond within the adsorbate that was about to part.", "top_above_the_reactants_eV": {"r²SCAN+rVV10": 0.97, "optB88-vdW": 0.98, "RPBE": 1.53}, "reaction_energy_eV": {"rev-vdW-DF2": -2.87, "r²SCAN+rVV10": -2.98, "optB88-vdW": -2.82, "RPBE": -2.43, "range": "0.55 eV, 20% of their mean size (0.16 eV without RPBE)", "signs": "agree"}, "rates": {"about": "By transition-state theory, at kT/h over the highest in free energy of the top and the two sides, with no tunnelling, diffusion or count of equivalent paths. Where two fragments meet, a constant is per site, and is to be multiplied by both coverages. The adsorbate's atoms vibrate harmonically on a rigid slab, with imaginary modes and those under 50 cm⁻¹ raised to that, which understates the entropy of what is loosely bound.", "°C": [200, 300, 400], "forward": {"rev-vdW-DF2_zero_point_change_to_the_top_eV": -0.05, "rev-vdW-DF2_prefactor_over_the_top_at_300_°C_per_s": "1.4e+12", "log10_rate_constant_per_s": {"rev-vdW-DF2": [3.3, 4.8, 5.9], "r²SCAN+rVV10": [2.3, 4.0, 5.2], "optB88-vdW": [2.2, 3.9, 5.1], "RPBE": [-3.6, -0.9, 1.1], "range": [6.9, 5.7, 4.8], "range_without_RPBE": [1.1, 0.9, 0.8]}}, "backward": {"rev-vdW-DF2_zero_point_change_to_the_top_eV": 0.01, "rev-vdW-DF2_prefactor_over_the_top_at_300_°C_per_s": "3.6e+12", "log10_rate_constant_per_s": {"rev-vdW-DF2": [-27.4, -20.5, -15.6], "r²SCAN+rVV10": [-29.6, -22.3, -17.1], "optB88-vdW": [-28.1, -21.0, -16.1], "RPBE": [-29.7, -22.3, -17.2], "range": [2.3, 1.8, 1.6], "range_without_RPBE": [2.2, 1.8, 1.5]}}}, "in_rev-vdW-DF2": {"apart": {"CH3C*": "C to 1 Si and 3 Ti; C to 1 Ti; H to 1 Ti", "CH3*": "C to 3 Ti", "C*": "C to 6 Ti"}, "along_the_path": {"top": {"eV_against_the_top_on_the_structures_mesh": 0.0, "parting_C1–C2_Å": 1.52, "bonded": "C to 6 Ti; C to 3 Ti; H to 1 Ti (×3)"}, "after": {"eV_against_the_top_on_the_structures_mesh": -3.49, "parting_C1–C2_Å": 2.96, "bonded": "C to 6 Ti; C to 3 Ti"}}, "at_the_top": {"bonds_to_the_slab_Å": {"C1–Ti(s)": [2.13, 2.13, 2.13, 2.5, 2.5, 2.5], "C2–Ti(s)": [2.28, 2.28, 2.28], "H3–Ti(s)": [1.91], "H4–Ti(s)": [1.91], "H5–Ti(s)": [1.91]}, "own_bonds_Å": {"C1–C2": 1.52, "C2–H3": 1.15, "C2–H4": 1.15, "C2–H5": 1.15}, "bader_charge_e": "not given, as its basins were doubtful", "work_function_eV": {"clean": 4.54, "with_it": 4.3}, "d_band_centre_of_the_bonded_atoms_when_clean_eV": 1.0, "moment_of_the_cell_μB": {"clean": 2.07, "with_it": 2.98}, "largest_move_of_a_slab_atom_Å": 0.2, "wavenumbers_cm-1": "319 335 411 412 554 555 833 950 951 1409 1411 1703 2334 2337 2443", "structure_Å": "C1 0.00 0.00 -0.76; C2 0.00 0.00 0.76; H3 0.00 -0.99 1.35; H4 -0.85 0.49 1.35; H5 0.85 0.49 1.35; Ti(s) -1.55 -0.89 -2.50; Ti(s) 1.55 -0.89 -2.50; Ti(s) 0.00 1.79 -2.50; Ti(s) 0.00 -2.06 -0.22; Ti(s) -1.78 1.03 -0.22; Ti(s) 1.78 1.03 -0.22"}}, "notes": ["Another path has a saddle in rev-vdW-DF2, at +0.56 eV from this top."], "doubts": ["Some of these results are doubtful; see the notes after them."], "notes_on_the_results": {"doubts": ["CH3C* has no spin in r²SCAN+rVV10, which would make the slab a stronger magnet. Its energy includes rev-vdW-DF2's change with spin less the clean slab's, of -0.02 eV.", "CH3C* had the program's warning on its electronic state: unconfirmed state.", "CH3* has no spin in r²SCAN+rVV10, which would make the slab a stronger magnet. Its energy includes rev-vdW-DF2's change with spin less the clean slab's, of -0.03 eV.", "CH3* had the program's warning on its electronic state: unconfirmed state.", "C* has no spin in r²SCAN+rVV10, which would make the slab a stronger magnet. Its energy includes rev-vdW-DF2's change with spin less the clean slab's, of 0.00 eV.", "C* had the program's warning on its electronic state: unconfirmed state.", "C* has an atom of C sunk below the slab's outer ones, and lies 2.29 eV in rev-vdW-DF2 under its lowest pose without that. Sites under a face weren't sought, so another face's or fragment's may have been missed.", "The top has no spin in r²SCAN+rVV10, which would make the slab a stronger magnet. Its energy includes rev-vdW-DF2's change with spin less the clean slab's, of -0.02 eV.", "The top had the program's warning on its electronic state: unconfirmed state."]}, "run_times": ["a search for a fragment's poses with the learned potential PET-MAD (95 atoms): 290 s on 16 vCPUs (Intel Xeon).", "a search for a step's saddles with the learned potential PET-MAD, 2 runs (95 atoms): 1,890 to 1,916 s each on 16 vCPUs (AMD EPYC).", "rev-vdW-DF2 search for a saddle and its ends in our DFT code, with the learned potential PET-MAD choosing the steps, 3 runs (95 atoms): 2,721 to 17,055 s each on 16 vCPUs (AMD EPYC, Intel Xeon).", "rev-vdW-DF2 relaxation of a slab in our DFT code (90 atoms): 360 s on 16 vCPUs (AMD EPYC).", "rev-vdW-DF2 single point on a slab in our DFT code, with a search for lower electronic states, 5 runs (90 to 95 atoms): 38 to 9,352 s each on 16 vCPUs (AMD EPYC, Intel Xeon).", "r²SCAN+rVV10 single point on a slab in our DFT code, with a search for lower electronic states, 2 runs (90 to 95 atoms): 320 to 334 s each on 16 vCPUs (Intel Xeon).", "optB88-vdW single point on a slab in our DFT code, with a search for lower electronic states, 2 runs (90 to 95 atoms): 630 to 889 s each on 16 vCPUs (AMD EPYC).", "RPBE single point on a slab in our DFT code, with a search for lower electronic states, 2 runs (90 to 95 atoms): 886 to 1,175 s each on 16 vCPUs (AMD EPYC).", "searches for saddles and their ends with a learned potential, and not DFT (95 atoms): 38 s on one shared H100.", "rev-vdW-DF2 force constants of an adsorbate by finite differences in our DFT code (95 atoms): 921 s on 16 vCPUs (AMD EPYC)."]}